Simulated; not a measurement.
{"formula": "NaLa2CoO6", "space_group": "P2_1/c", "property": "electric field gradients and quadrupole couplings", "method": {"name": "r²SCAN+U (U = 2.3 eV on Co)", "program": "dft", "known_error": "In our tests on 74 crystals, none a known magnet or with a U, 83 quadrupole couplings lay typically 10% from the measured ones, but small ones can be far off, and in four salts with nearly degenerate d orbitals Fe's Mössbauer splittings were mostly 1.6 to 3 times too large."}, "notes": ["The gradients are for atoms at rest. Vzz is the tensor's principal value of largest size. A coupling is the size of eQVzz/h, for the isotope's tabulated quadrupole moment Q (Stone, IAEA, INDC(NDS)-0833, 2021). A site's number counts its element's sites in the structure's order.", "The gradients are those of the magnetic state, whose order, uneven filling of the orbitals or slight distortion can give a site a gradient or an asymmetry that the structure's symmetry forbids. Where it makes a site's atoms differ, the largest is given. An NQR line leaves out the hyperfine field of that order, which would split it.", "The remaining notes are on the crystal's structure and ground state.", "In our tests on oxides, the gap in r²SCAN with a U missed measured ones by 0.5 eV on average, and was about as often too wide as too narrow.", "r²SCAN+U can choose the wrong magnetic order, or give one to a crystal that really has none."], "caution": "The crystal's structure or ground state is in some doubt; see the notes after the results.", "values": {"sites": {"Na": {"Vzz_1e21_V_per_m2": 0.38, "asymmetry": 0.51, "Vzz_axis": "at 80° to its shortest bond (to O)", "isotope": "23Na", "quadrupole_coupling_size_MHz": 0.956, "highest_NQR_line_MHz": 0.498}, "La": {"Vzz_1e21_V_per_m2": -9.33, "asymmetry": 0.48, "isotope": "139La", "quadrupole_coupling_size_MHz": 46.5, "highest_NQR_line_MHz": 9.72}, "Co": {"Vzz_1e21_V_per_m2": 16.4, "asymmetry": 0.29, "isotope": "59Co", "quadrupole_coupling_size_MHz": 166, "highest_NQR_line_MHz": 35.4}, "O1": {"Vzz_1e21_V_per_m2": 9.75, "asymmetry": 0.21, "isotope": "17O", "quadrupole_coupling_size_MHz": 6.03, "highest_NQR_line_MHz": 1.79}, "O2": {"Vzz_1e21_V_per_m2": 9.64, "asymmetry": 0.23, "isotope": "17O", "quadrupole_coupling_size_MHz": 5.97, "highest_NQR_line_MHz": 1.77}, "O3": {"Vzz_1e21_V_per_m2": 10.7, "asymmetry": 0.48, "isotope": "17O", "quadrupole_coupling_size_MHz": 6.59, "highest_NQR_line_MHz": 1.9}}}, "structure": {"cell": {"a": 5.525, "b": 5.728, "c": 9.58, "beta": 124.98}, "sites": [["Na", "2a", 0, 0, 0], ["La", "4e", 0.2607, 0.0535, 0.7492], ["Co", "2d", 0.5, 0, 0.5], ["O", "4e", 0.1928, 0.0258, 0.2742], ["O", "4e", 0.2715, 0.6821, 0.0409], ["O", "4e", 0.3668, 0.2292, 0.0488]], "relaxed_in": "r²SCAN+U (U = 2.3 eV on Co)", "starting_structure": "a calculated one from the Alexandria database"}, "ground_state": {"method": "r²SCAN+U", "program": "dft", "energy_above_hull_meV_per_atom": 85, "magnetic_order": "antiferromagnetic"}, "notes_on_the_results": {"notes": ["The remaining notes are on the crystal's structure and ground state.", "The electrons with a U may settle in several states, and this is the lowest that a search found in this cell."]}, "run_times": {"this_property": ["r²SCAN+U single point with electric field gradients (40 atoms, 80 k-points, spin-polarised): 89 s on 16 vCPUs (Intel Xeon)."]}}